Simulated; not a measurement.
{"formula": "Cr4Zr3NbF24", "space_group": "Pm", "property": "a calculation that gave no result", "of": {"calculation": "the electrons' response", "settings": {"functional": "hse06"}}, "method": {"name": "the electrons' response in HSE06, for the crystal as relaxed in r²SCAN+U (U = 1 eV on Cr)", "program": "dft"}, "notes": ["The remaining notes are on the crystal's structure and ground state.", "r²SCAN+U can choose the wrong magnetic order, or give one to a crystal that really has none."], "caution": "The crystal's structure or ground state is in some doubt; see the notes after the results.", "structure": {"cell": {"a": 5.832, "b": 8.054, "c": 11.635, "beta": 90.07}, "sites": [["Cr", "1a", 0, 0, 0], ["Cr", "1a", 0.0078, 0, 0.4993], ["Cr", "1b", 0.4998, 0.5, 0.2488], ["Cr", "1b", 0.5097, 0.5, 0.7526], ["Zr", "1a", 0.4786, 0, 0.2453], ["Zr", "1a", 0.5298, 0, 0.7526], ["Zr", "1b", 0.0296, 0.5, 0.4993], ["Nb", "1b", 0.9793, 0.5, 0.0044], ["F", "1a", 0.1925, 0, 0.1423], ["F", "1a", 0.2543, 0, 0.3805], ["F", "1a", 0.2715, 0, 0.6438], ["F", "1a", 0.3316, 0, 0.8894], ["F", "1a", 0.7396, 0, 0.3531], ["F", "1a", 0.6697, 0, 0.1067], ["F", "1a", 0.7574, 0, 0.6175], ["F", "1a", 0.8137, 0, 0.856], ["F", "1b", 0.1581, 0.5, 0.1429], ["F", "1b", 0.2053, 0.5, 0.8837], ["F", "1b", 0.3016, 0.5, 0.3882], ["F", "1b", 0.2715, 0.5, 0.6278], ["F", "1b", 0.7025, 0.5, 0.1112], ["F", "1b", 0.7437, 0.5, 0.8775], ["F", "1b", 0.8162, 0.5, 0.3676], ["F", "1b", 0.7839, 0.5, 0.6149], ["F", "2c", 0.0245, 0.2487, 0.5003], ["F", "2c", 0.4812, 0.2521, 0.2466], ["F", "2c", 0.5246, 0.252, 0.7514], ["F", "2c", 0.9824, 0.2489, 0.0026]], "relaxed_in": "r²SCAN+U (U = 1 eV on Cr)", "starting_structure": "a calculated one from the Materials Project"}, "ground_state": {"method": "r²SCAN+U", "program": "dft", "energy_above_hull_meV_per_atom": 43, "magnetic_order": "antiferromagnetic"}, "notes_on_the_results": {"notes": ["It was stopped before it finished.", "The remaining notes are on the crystal's structure and ground state.", "The lowest calculated mixture of competing phases rests on the fitted energy of Cr, with which that metal's compounds are usually off by 0.1 eV for each of its atoms, and seldom by over 0.3. Alloys and other metal-rich compounds of Cr are left out in r²SCAN+U, and one of them might lower the mixture.", "The crystal has moments on Nb, which has no U, and in our tests on such compounds the gap in r²SCAN+U was typically a third of HSE06's."]}, "run_times": {"this_calculation": ["HSE06 single point, unfinished (64 atoms, 12 k-points, spin-polarised): 5.0 h on 16 vCPUs (Intel Xeon)."]}}